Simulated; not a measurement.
{"reaction": "SiMe3(Me-amd) → SiMe2(Me-amd) + Me", "what": "Loss of Me from (N,N'-dimethylacetamidinato)trimethylsilane as a radical, in the gas", "ligands": {"Me": "methyl", "Me-amd": "N,N'-dimethylacetamidinato"}, "about": "Each species is calculated as one uncharged molecule in vacuum, in its lowest form found, whatever its form in a real solid, liquid or vapour. Molecules are chosen to fill series, and some have never been made.", "series": ["Loss of Me from MMe3(Me-amd) as a radical, in the gas", "Loss of X from Si(Me-amd)X3 as a radical, in the gas", "Loss of Me from SiMe3Z as a radical, in the gas"], "method": {"program": "The DFT code, in Gaussian basis sets, with all electrons and scalar relativity (X2C).", "structures": "Shapes, conformers and spins were searched with the learned potential OrbMol-v2. The lowest few of each spin were then relaxed in PBE0-D3(BJ), which also gave the harmonic vibrations. That used x2c-TZVPPall on C and H, and the energies' basis on other atoms.", "energies": "Single points on those structures, each with a search for lower electronic states, in x2c-TZVPPall (quadruple zeta from K on) with added diffuse functions, and with no counterpoise correction. Open shells are unrestricted, and so is a singlet where that lowers it. Each species has the spin that is lowest in ωB97M-V, which is the main method. ωB97M(2) is a double hybrid.", "CCSD(T)": "On restricted Hartree–Fock orbitals, in x2c-TZVPPall, plus MP2's change on going to x2c-QZVPPall with added diffuse functions. Hf to Hg instead have cc-pwCVTZ-PP and cc-pwCVQZ-PP, with core potentials. The valence is correlated, with any shells just under it, and the rest is frozen. It isn't extrapolated to a complete basis.", "thermal_terms": "An ideal gas at 1 bar, of rigid rotors with PBE0-D3(BJ)'s unscaled harmonic vibrations. The entropy of modes under about 100 cm⁻¹ is damped by Grimme's formula. Only one conformer counts, so entropies and free energies of floppy molecules are rough. All the methods share these terms, and the spin–orbit shift.", "charges_and_bond_orders": "Intrinsic charges and spin populations come from the DFT code's own form of intrinsic atomic orbitals, and bond orders are Wiberg–Mayer indices in similar orbitals.", "spin_orbit_coupling": "Only degenerate radicals' first-order lowering is counted, from their PBE0 orbitals, or for a free atom from the DFT code's built-in PBE atom."}, "check_against_measurements": "On 36 measured main-group bond enthalpies (nearly all to H, halogens or alkyls, and none of them to Ga or In), ωB97M-V is off by a mean of 10 kJ/mol (3.1%), and passes the marks that were set beforehand. Its changes between like molecules are 18% off, and 40 of the 40 clear ones have the right sign. The other methods' mean errors are PBE0-D3(BJ) 4.7% on 39, r²SCAN-D4 5.4% on 39, ωB97M(2) 3.3%, CCSD(T) 3.3% on 38. Cases that the two ωB97M functionals were probably fitted to don't count for those.", "check_of_the_search": "Of 139 random reactions that were searched again, with 2.5 times the effort and other random starts, 0 of 263 species and 2 of 32 saddles came out over 4 kJ/mol lower. The largest fall in a barrier was 41 kJ/mol (13%). The reaction enthalpies moved by a mean of 0.1 kJ/mol (0.04%). That leaves out 1 whose repeat hadn't ended.", "products_less_reactants": {"enthalpy_at_298_K_kJ_per_mol": {"ωB97M-V": 354.1, "PBE0-D3(BJ)": 335.8, "r²SCAN-D4": 324.3, "ωB97M(2)": 356.5, "CCSD(T)": 350.4}, "agreement": "The 5 values agree on its sign. They span 32 kJ/mol, or 9% of ωB97M-V's.", "its_parts_kJ_per_mol": {"ωB97M-V electronic energy": 372.1, "spin–orbit shift": 0.0, "PBE0-D3(BJ) zero-point energy": -22.6, "heating to 298 K": 4.5}, "PBE0-D3(BJ)_entropy_at_298_K_J_per_mol_K": 159, "ωB97M-V_Gibbs_energy_at_1_bar_kJ_per_mol": {"298 K": 307, "500 K": 272, "700 K": 238}, "D3(BJ)_dispersion's_part_of_PBE0's_value_kJ_per_mol": 12.6}, "the_broken_bond_in_PBE0-D3(BJ)": {"ligand": "Me", "distances_Å": {"Si–C": 1.88}, "bond_order": 0.87, "relaxed_force_constant_N_per_m": 274, "ligand's_intrinsic_charge_e": -0.31, "ligand's_Bader_charge_e": -0.72, "electronic_energy_to_part_the_unrelaxed_fragments_kJ_per_mol": 428, "their_relaxation_afterwards_kJ_per_mol": {"the rest": -37, "the ligand": -38}}, "ceilings_on_the_rate": {"method": "A rough ceiling, as no path was searched: the equilibrium constant, times the rate at which the two products would rejoin if every collision of hard spheres 5 Å across did so, and at most kT/h. A barrier to rejoining, a change of spin or the need to line up makes the real rate lower, perhaps by powers of ten. It's the forward rate alone, in the high-pressure limit, so a small molecule at a reactor's pressure can be far slower, and a surface far faster. The rates aren't checked against measurements, and an error of 10 kJ/mol changes one 8-fold at 300 °C. The methods share their entropies, whose error can be tenfold too, and isn't in the spread.", "200 °C": {"log10_of_the_rate_per_s": {"ωB97M-V": -20.6, "PBE0-D3(BJ)": -18.6, "r²SCAN-D4": -17.3, "ωB97M(2)": -20.8, "CCSD(T)": -20.2}, "spread_across_methods_in_powers_of_ten": 3.6, "in_ωB97M-V": {"set_by": "the products' parting", "ΔH_kJ_per_mol": 354, "log10_of_the_prefactor_of_exp(−ΔH/RT)_per_s": 18.5}}, "300 °C": {"log10_of_the_rate_per_s": {"ωB97M-V": -13.7, "PBE0-D3(BJ)": -12.1, "r²SCAN-D4": -11.0, "ωB97M(2)": -13.9, "CCSD(T)": -13.4}, "spread_across_methods_in_powers_of_ten": 2.9, "in_ωB97M-V": {"set_by": "the products' parting", "ΔH_kJ_per_mol": 354, "log10_of_the_prefactor_of_exp(−ΔH/RT)_per_s": 18.5}}, "400 °C": {"log10_of_the_rate_per_s": {"ωB97M-V": -8.9, "PBE0-D3(BJ)": -7.5, "r²SCAN-D4": -6.6, "ωB97M(2)": -9.1, "CCSD(T)": -8.6}, "spread_across_methods_in_powers_of_ten": 2.5, "in_ωB97M-V": {"set_by": "the products' parting", "ΔH_kJ_per_mol": 353, "log10_of_the_prefactor_of_exp(−ΔH/RT)_per_s": 18.5}}}, "species": [{"species": "SiMe3(Me-amd)", "name": "(N,N'-dimethylacetamidinato)trimethylsilane", "formula": "C7H18N2Si", "spin": "singlet", "starts_relaxed": {"by the learned potential": 32, "by DFT, until clearly higher": 2}, "in_PBE0-D3(BJ)": {"bonds_to_the_centre": [{"ligand": "Me", "count": 2, "distances_Å": {"Si–C": 1.868}, "bond_order": 0.88, "relaxed_force_constant_N_per_m": 287, "ligand's_intrinsic_charge_e": -0.29}, {"ligand": "Me", "count": 1, "distances_Å": {"Si–C": 1.88}, "bond_order": 0.87, "relaxed_force_constant_N_per_m": 274, "ligand's_intrinsic_charge_e": -0.31}, {"ligand": "Me-amd", "count": 1, "binds": "by 1 of its 2 possible donor atoms", "distances_Å": {"Si–N": [1.779, 2.77]}, "sum_of_those_bonds'_orders": 0.81, "relaxed_force_constant_N_per_m": 331, "ligand's_intrinsic_charge_e": -0.38}], "angles_degrees": {"C–Si–C": [107, 112], "C–Si–N": [106, 112]}, "centre's_charge_e": {"intrinsic": 1.28, "Bader": 2.92}, "dipole_moment_D": 2.16, "highest_filled_level_eV": -6.0, "orbital_gap_eV": 5.69, "zero_point_energy_kJ_per_mol": 637.9, "entropy_at_298_K_J_per_mol_K": 506, "strongest_harmonic_infrared_bands_[cm⁻¹,km/mol]": [[859, 139], [877, 243], [1273, 124], [1413, 202], [1724, 306]], "atoms_Å": "Si 0.000 0.000 0.000; C -0.330 -0.957 1.570; H -0.618 -1.984 1.351; H -1.130 -0.488 2.147; H 0.568 -0.967 2.195; C 0.634 1.692 0.518; H -0.066 2.232 1.160; H 0.885 2.331 -0.332; H 1.552 1.546 1.094; C 1.338 -0.781 -1.044; H 1.097 -1.814 -1.285; H 1.469 -0.229 -1.978; H 2.290 -0.755 -0.506; C -2.032 1.629 -1.162; N -1.486 0.312 -0.927; C -2.135 -0.797 -1.421; C -3.391 -0.572 -2.212; N -1.607 -1.931 -1.167; C -2.201 -3.150 -1.643; H -1.378 2.376 -0.723; H -2.117 1.859 -2.229; H -3.022 1.758 -0.712; H -4.131 -0.029 -1.622; H -3.826 -1.516 -2.528; H -3.186 0.028 -3.101; H -3.217 -3.311 -1.262; H -1.596 -3.993 -1.306; H -2.246 -3.206 -2.739"}}, {"species": "SiMe2(Me-amd)", "name": "(N,N'-dimethylacetamidinato)dimethylsilicon", "formula": "C6H15N2Si", "spin": "doublet", "⟨S²⟩_in_ωB97M-V": 0.753, "starts_relaxed": {"by the learned potential": 24, "by DFT, until clearly higher": 2}, "in_PBE0-D3(BJ)": {"bonds_to_the_centre": [{"ligand": "Me", "count": 2, "distances_Å": {"Si–C": 1.865}, "bond_order": 0.85, "relaxed_force_constant_N_per_m": 285, "ligand's_intrinsic_charge_e": -0.31}, {"ligand": "Me-amd", "count": 1, "binds": "by 2 of its 2 possible donor atoms", "distances_Å": {"Si–N": [1.739, 1.74]}, "sum_of_those_bonds'_orders": 1.56, "ligand's_intrinsic_charge_e": -0.79}], "angles_degrees": {"C–Si–C": [110], "C–Si–N": [116, 117], "N–Si–N": [78]}, "centre's_charge_e": {"intrinsic": 1.4, "Bader": 2.98}, "centre's_intrinsic_spin_population": 0.02, "dipole_moment_D": 1.26, "highest_filled_level_eV": -3.6, "orbital_gap_eV": 3.14, "zero_point_energy_kJ_per_mol": 537.2, "entropy_at_298_K_J_per_mol_K": 470, "strongest_harmonic_infrared_bands_[cm⁻¹,km/mol]": [[796, 124], [886, 253], [1333, 99], [1349, 308], [2982, 239]], "atoms_Å": "Si 0.000 0.000 0.000; C 0.508 0.595 1.693; H -0.372 0.797 2.306; H 1.120 -0.152 2.207; H 1.101 1.511 1.629; C 1.514 -0.337 -1.023; H 2.119 0.567 -1.128; H 1.235 -0.687 -2.017; H 2.141 -1.097 -0.548; C -1.723 2.231 -0.904; N -1.297 0.873 -0.761; C -2.194 -0.182 -0.449; C -3.358 -0.499 -1.318; N -1.273 -1.185 -0.045; C -1.670 -2.339 0.703; H -2.201 2.626 0.003; H -0.865 2.864 -1.138; H -2.435 2.340 -1.729; H -3.972 -1.284 -0.875; H -3.992 0.379 -1.453; H -3.032 -0.841 -2.314; H -0.799 -2.964 0.905; H -2.138 -2.084 1.664; H -2.381 -2.951 0.139"}}, {"species": "Me", "name": "methyl radical", "formula": "CH3", "smiles": "[CH3]", "spin": "doublet", "⟨S²⟩_in_ωB97M-V": 0.753}], "run_times": ["search over shapes, conformers and spins, with the learned potential OrbMol-v2, 3 runs (4 to 28 atoms): 14 to 209 s each on 4 vCPUs (AMD EPYC).", "PBE0-D3(BJ) relaxations and vibrations, in the DFT code (28 atoms): 144 s on 16 vCPUs (AMD EPYC).", "single points in four functionals, with PBE0's charges and bond orders, in the DFT code (28 atoms): 129 s on 16 vCPUs (AMD EPYC).", "PBE0-D3(BJ) relaxations and vibrations, in the DFT code (24 atoms): 261 s on 8 vCPUs (AMD EPYC).", "single points in four functionals, with PBE0's charges and bond orders, in the DFT code (24 atoms): 103 s on 8 vCPUs (AMD EPYC).", "PBE0-D3(BJ) relaxations and vibrations, in the DFT code (4 atoms): 14 s on 4 vCPUs (Intel Xeon).", "single points in four functionals, with PBE0's charges and bond orders, in the DFT code (4 atoms): 15 s on 4 vCPUs (AMD EPYC).", "CCSD(T) in a triple-zeta basis, and MP2 in a quadruple-zeta one, in the DFT code, 2 runs (24 to 28 atoms): 32 to 54 s each on one H200.", "CCSD(T) in a triple-zeta basis, and MP2 in a quadruple-zeta one, in the DFT code (4 atoms): 4 s on 4 vCPUs (AMD EPYC).", "PBE0-D3(BJ) single points of the two unrelaxed fragments, in the DFT code (24 atoms): 10 s on 8 vCPUs (AMD EPYC)."]}